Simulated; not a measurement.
{"formula": "Rb3CeBi2Te6", "space_group": "C2/m", "property": "relaxed structure and formation energy", "method": {"name": "r²SCAN+rVV10", "program": "dft", "known_error": "On compounds with a large volume per atom in our tests, it missed measured formation enthalpies by 0.06 eV per atom and volumes by 1.7% on average. Its competing phases and elements may have used any of our builds. Put on one zero, their energies agreed within 0.13 meV per atom in nine of ten, but about one magnetic run in fifty ended in another state."}, "notes": ["A learned potential took the relaxation's first steps, and DFT finished it. No distortion of lower symmetry was looked for, except any that an order of spins or orbitals brings, so the crystal may be unstable against one.", "The values with spin–orbit coupling rest on a further run, with no atom moved and the spins started along c. All the others leave it out. In our tests on four compounds of Pb, formation energies lay 0.12 eV per atom below measured enthalpies on average without the coupling, and 0.03 below with it.", "The hull is built from a list of measured and predicted phases of these elements, in the same method. Most of those were relaxed by a learned potential and then loosely by DFT, which in a few left the potential's cell as it was.", "Without spin–orbit coupling, which lowers free atoms of Tl, Pb, Bi and Po, the cohesive energy is too high.", "A label such as Rb1 counts that element's sites, in the structure's order.", "The formation energy is relative to bcc Rb, fcc Ce, rhombohedral Bi and trigonal Te.", "Our list of phases has no other structure of this formula, so none was compared.", "r²SCAN leaves the 4f electron of trivalent Ce at the Fermi level, which can make an insulator a metal. A partly filled 4f shell has several states in r²SCAN, and a calculation can end in one that is up to 0.1 eV per atom above the lowest.", "Its gap is called direct or indirect in the zone of the magnetic cell, which is twice as large as the crystal's primitive cell and folds its bands.", "Its band edges weren't searched for again with spin–orbit coupling, so its gap with that may be too wide. Its two gaps alone don't show whether spin–orbit coupling has inverted the bands.", "With spin–orbit coupling a gap in r²SCAN+rVV10 is usually too narrow, unless the bands are inverted, so it needn't be nearer the real one than the gap without.", "r²SCAN+rVV10 can choose the wrong magnetic order, or give one to a crystal that really has none.", "The moment on Ce is the spin alone, without the orbital moment, which opposes the spin and is usually larger."], "caution": "Some of these results are doubtful; see the notes after them.", "structure": {"cell": {"a": 7.978, "b": 13.819, "c": 8.86, "beta": 107.48}, "sites": [["Rb", "2a", 0, 0, 0], ["Rb", "4g", 0, 0.3345, 0], ["Ce", "2d", 0, 0.5, 0.5], ["Bi", "4h", 0, 0.1668, 0.5], ["Te", "4i", 0.23, 0, 0.7058], ["Te", "8j", 0.2382, 0.3307, 0.7063]], "relaxed_in": "r²SCAN+rVV10", "before_relaxation": {"source": "a calculated one from the Alexandria database", "space_group": "C2/m", "cell": {"a": 8.083, "b": 14, "c": 8.974, "beta": 107.47}, "sites": [["Rb", "2a", 0, 0, 0], ["Rb", "4g", 0, 0.3328, 0], ["Ce", "2d", 0, 0.5, 0.5], ["Bi", "4h", 0, 0.1666, 0.5], ["Te", "4i", 0.2307, 0, 0.7027], ["Te", "8j", 0.2359, 0.3315, 0.7024]]}}, "values": {"formation_energy_eV_per_atom": -1.034, "energy_above_hull_meV_per_atom": 6, "cohesive_energy_eV_per_atom": 3.28, "band_gap_eV": 1.08, "gap_is_direct": true, "least_direct_gap_eV": 1.08, "density_g_per_cm3": 5.63, "volume_Å3_per_atom": 38.82, "magnetic_order": "antiferromagnetic", "kind_of_order_is_decided_in_this_method": false, "net_moment_μB_per_formula_unit": 0.0, "formation_energy_with_spin_orbit_eV_per_atom": -0.987, "band_gap_with_spin_orbit_eV": 0.53, "dimensions_of_bonding": 3, "is_polar": false, "nearest_neighbours_Å": {"Bi–Te": 3.16, "Ce–Te": 3.21, "Rb–Te": 3.61}, "neighbours": {"Rb1": "6 Te (2 at 3.61 and 4 at 3.65 Å) [RbTe₆ octahedron, angles 78 to 102°]", "Rb2": "6 Te (2 at 3.62 and 4 at 3.65 Å) [RbTe₆ octahedron, angles 78 to 102°]", "Ce": "6 Te (2 at 3.21 and 4 at 3.22 Å) [CeTe₆ octahedron, angles 87 to 93°]", "Bi": "6 Te at 3.16 Å [BiTe₆ octahedron, angles 86 to 93°]", "Te1": "2 Bi at 3.16 Å, 1 Ce at 3.21 Å and 3 Rb (1 at 3.61 and 2 at 3.65 Å)", "Te2": "2 Bi at 3.16 Å, 1 Ce at 3.22 Å and 3 Rb (1 at 3.62 and 2 at 3.65 Å)"}, "lowest_mixture_of_other_formulas": [{"formula": "RbBiTe2", "space_group": "R-3m", "share_of_atoms": 0.667, "formation_energy_eV_per_atom": -0.727, "structure_is_by_analogy": true}, {"formula": "RbCeTe2", "space_group": "R-3m", "share_of_atoms": 0.333, "formation_energy_eV_per_atom": -1.664, "structure_is_from": "the Materials Project"}], "energy_above_that_mixture_meV_per_atom": 6}, "notes_on_the_results": {"notes": ["Through its 6 Te, Ce shares edges with 6 Bi. Through its 6 Te, Bi shares edges with 3 Ce and 3 Bi. That count leaves out Rb.", "The magnetic order is undecided, since the states that were compared may fill their orbitals differently.", "Beside the open 4f shell of trivalent Ce, the gap in r²SCAN+rVV10 usually opens at the 4f levels, and one of this size was typically a third of HSE06's in our tests."]}, "run_times": {"relaxation_and_ground_state": ["The learned potential PET-MAD, first guess at the structure, which DFT may not use (12 atoms): 13 s on 4 vCPUs (AMD EPYC).", "r²SCAN+rVV10 single point, 3 runs (12 atoms, spin-polarised): from 75 s (3×3×3 k-mesh, light settings) to 11 min (3×3×3 k-mesh) on 4 vCPUs (Intel Xeon), summing to 15 min.", "r²SCAN+rVV10 single point, 6 runs (spin-polarised, light settings): from 46 s to 1.7 min (both of those: 12 atoms, 36 k-points) on 16 vCPUs, summing to 7.3 min.", "r²SCAN+rVV10 relaxation, 2 runs (12 atoms, spin-polarised): 4.6 min (100 k-points, 3 steps) and 5.0 min (45 k-points, 7 steps) on 16 vCPUs (Intel Xeon).", "r²SCAN+rVV10 single point (12 atoms, 3×3×3 k-mesh, light settings): 12 s on 4 vCPUs (Intel Xeon).", "r²SCAN+rVV10 single point, 3 runs (spin-polarised, light settings): from 31 s (24 atoms, 18 k-points) to 66 s (48 atoms, 12 k-points) on 16 vCPUs (Intel Xeon), summing to 2.3 min.", "r²SCAN+rVV10 relaxation, 2 runs (spin-polarised, 2 steps): 74 s (24 atoms, 48 k-points) and 3.0 min (48 atoms, 24 k-points) on 16 vCPUs.", "r²SCAN+rVV10 single point with band energies, 3 runs (24 atoms, spin-polarised): from 25 s (8 k-points, bands at 10 k-points) to 3.9 min (48 k-points, bands at 69 k-points) on 16 vCPUs, summing to 7.1 min.", "r²SCAN+rVV10+SOC single point with band energies (24 atoms, 8 k-points, bands at 10 k-points): 2.6 min on 16 vCPUs (Intel Xeon).", "Together these used 9.9 vCPU-hours."]}}